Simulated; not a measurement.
{"formula": "MoN", "space_group": "P6_3/mmc", "property": "phonon-limited electrical resistivity", "method": {"name": "Harmonic phonons and their coupling to the electrons by linear response in r²SCAN, without spin–orbit coupling, and then the Boltzmann equation, whose result our own script scales to the converged plasma energy", "program": "dft", "known_error": "In our tests it gave 0.35 to 1.6 times the measured resistivities of 37 compounds, and typically 0.85 times."}, "notes": ["The mesh of phonons stands for a supercell 11 Å wide. The electrons' smearing of 0.4 eV, with which the phonons were calculated, can hide a weak charge-density wave.", "The resistivity that is given without an axis is the inverse of the conductivity's mean over directions, the mean free path is a mean too, and the plasma energy a root mean square.", "In our tests on 20 superconductors, λ in r²SCAN was typically 1.5 times the value inferred from experiment."], "caution": "The crystal's structure or ground state is in some doubt; see the notes after the results.", "values": {"resistivity_300K_microohm_cm": 19, "resistivity_by_axis_300K_microohm_cm": {"a": 14, "c": 58}, "resistivity_rise_300K_percent_per_K": 0.41, "resistivity_77K_microohm_cm": 2.2, "resistivity_of_8nm_wire_along_best_of_three_axes_300K_microohm_cm": 19, "current_weighted_mean_free_path_300K_nm": 4.5, "drude_lifetime_300K_fs": 5.6, "electronic_thermal_conductivity_by_wiedemann_franz_300K_W_per_m_K": 39, "plasma_energy_eV": 6.8, "root_mean_square_fermi_speed_1e6_m_per_s": 0.72, "states_of_both_spins_at_fermi_level_per_eV_per_atom": 0.34, "electron_phonon_coupling_lambda": 0.76, "transport_electron_phonon_coupling": 0.88, "phonon_energy_below_which_half_of_the_transport_coupling_lies_meV": 21}, "structure": {"cell": {"a": 2.846, "c": 11.391}, "sites": [["Mo", "2a", 0, 0, 0], ["Mo", "2b", 0, 0, 0.25], ["N", "4f", "1/3", "2/3", 0.1301]], "relaxed_in": "r²SCAN", "starting_structure": "a calculated one from the Materials Project"}, "ground_state": {"method": "r²SCAN", "program": "dft", "energy_above_hull_meV_per_atom": 47, "magnetic_order": "none"}, "notes_on_the_results": {"notes": ["In μΩ cm, the resistivity is 1207 times the transport coupling, λ_tr, over the square of the plasma energy in eV, times 0.88 for how fully 300 K excites the phonons, and times 0.93 for the rest: the current favours the states that scatter least, and the bands change within kT of the Fermi level. The rise with temperature and the value at 77 K are by Ziman's formula, which at 77 K lay 10 to 80% above the full Boltzmann equation in our tests.", "The wire is a square one along a, the best of three directions at right angles, whose walls scatter every electron diffusely.", "The mean free path isn't scaled to the converged plasma energy, and its convergence with the mesh for the Fermi surface wasn't checked. With an eighth of the points on the mesh for the Fermi surface, the resistivity comes out 6% higher, and changes by up to 8% along single directions, and the wire's differs by 11%. That is usually mostly the coarser mesh's own error, and no error bar. The full mesh's density of states is within 3% of the converged one. The phonons' own mesh wasn't refined. The phonons were calculated directly at only some of the wavevectors that would double the primitive cell, so an instability there could be missed. They are only interpolated at q = (0, 0, 0.5) and q = (0.5, 0, 0.5) in the reciprocal axes of the cell that is given.", "The remaining notes are on the crystal's structure and ground state.", "Another structure of this formula, a measured one (COD 1532798) in space group P6_3mc, lies 14 meV per atom below the crystal."]}, "run_times": {"this_property": ["r²SCAN single point, 2 runs (8 atoms): 2 s (128 k-points) and 7 s (1,445 k-points) on 4 vCPUs.", "r²SCAN relaxation (8 atoms, 676 k-points, 5 steps): 25 s on 4 vCPUs (Intel Xeon).", "r²SCAN DFPT electron–phonon coupling with its ground state, Boltzmann resistivity and Eliashberg equations (8 atoms, 432 k-points, 16-point q-mesh, 8,192-point fine k- and q-mesh): 25 min on 16 vCPUs (AMD EPYC).", "Together these used 6.6 vCPU-hours."]}}